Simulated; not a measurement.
{"formula": "FeSe", "space_group": "Cmme", "property": "the elastic constants, and the bulk, shear and Young's moduli, in a hybrid", "method": {"name": "small strains in a hybrid, starting from the crystal as relaxed in B3LYP", "program": "dft", "run_in": "B3LYP", "as_run": ["The DFT code strained the relaxed crystal in B3LYP. Its stresses aren't corrected for its coarse k-mesh, since we make no such correction for a magnetic insulator."], "by_quantity": ["elastic constant C₁₁, elastic constant C₁₂, elastic constant C₁₃, elastic constant C₃₃, elastic constant C₄₄, elastic constant C₆₆: B3LYP; from a calculation that gave no moduli"], "in_general": "The crystal is strained slightly along each independent direction, in the hybrid that relaxed it and its own magnetic order. Each cell's atoms are relaxed on a coarse k-mesh, and r²SCAN's change of stress on a fine one corrects for that, except in a magnetic or correlated insulator, or where a strain nearly closes r²SCAN's gap. The moduli are Hill's means at 0 K. The DFT code relaxes the crystal and each strained cell's atoms, and gives the stresses. Our own scripts combine them and fit the constants."}, "notes": ["The DFT code strained the relaxed crystal in B3LYP. Its stresses aren't corrected for its coarse k-mesh, since we make no such correction for a magnetic insulator."], "caution": "Some of these results are doubtful; see the notes after them.", "structure": {"cell": {"a": 5.557, "b": 5.947, "c": 10.313}, "sites": [["Fe", "4a", 0.25, 0, 0], ["Se", "4g", 0, 0.25, 0.1388]], "relaxed_in": "B3LYP", "starting_structure": "a measured one from the Crystallography Open Database"}, "values": {"bulk_modulus_in_GPa": null, "shear_modulus_in_GPa": null, "Young's_modulus_in_GPa": null}, "notes_on_the_results": {"notes": ["Elastic constants in GPa (atoms relaxed under strains of about 1%, x along a and y in the plane of a and b): C₁₁ = 39.0, C₁₂ = 6.5, C₁₃ = 0.0, C₂₂ = 39.1, C₂₃ = 0.0, C₃₃ = 0.1, C₄₄ = 0.2, C₅₅ = 0.1, C₆₆ = 13.1.", "Hill's mean would give a bulk modulus of 5.1 GPa and a shear modulus of 3.8 GPa. Those may be far off, and don't count as results, since the strain ε₃ costs too little to tell whether the crystal is mechanically stable."], "on_the_method": {"caveats": ["Its layers, chains or molecules are all but unbound in this functional, so its volume probably depends on where the relaxation stopped."]}}, "run_times": {"this_calculation": ["B3LYP relaxation in a fixed cell for the elastic constants, 7 runs (8 atoms, 32 k-points, spin-polarised): from 20 s (1 step) to 80 s (4 steps) on 16 vCPUs, summing to 5.9 min."]}}